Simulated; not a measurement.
{"formula": "MgGeAs2", "space_group": "I-42d", "property": "doping limits", "method": {"name": "r²SCAN supercells of the charged native defects, at one k-point, corrected for their size, and set against HSE06's band edges, with the energies of some that come near setting a limit from a larger supercell of 96 atoms", "program": "VASP 6.6.1, with our DFT code for the band edges and the permittivity, and pydefect 0.10.1 for the correction", "known_error": "Where two crystals' limits differed by 0.75 eV or more, the one with the lower value had reached the higher measured carrier density in 26 of 26 p-type pairs, mostly against three oxides, and 36 of 47 n-type ones, and in wide gaps the limits can be too hopeful by 0.7 eV or more."}, "notes": ["The limits are from vacancies of Mg, Ge and As; interstitial Mg, Ge and As; the antisites As on Mg, As on Ge, Mg on As, Ge on Mg, Mg on Ge and Ge on As. Net charges are in brackets, with any spin. With its electrons paired, each is taken at its usual charges, or, if it has none, at growing charges of both signs, up to one that is too great for it, and beyond 4 only as far as its ions' full charges lead. Unpaired electrons are tried where one of those states has a level for them. A listed state needn't be the defect's stable one anywhere in the gap, and at a high charge may include carriers that the host traps beside it. The supercell has 48 atoms, and its images lie 10.9 Å apart. There, at one mean-value k-point, away from Γ, VASP relaxed 79 defect structures with PBEsol, and then, with r²SCAN, each defect's best at each charge that it held. A relaxation stops, often at its first step in the second functional, once it is predicted to gain under 4 meV more in the first or 8 meV in the second, and that gain is counted. One that runs out of steps may have up to 50 meV left. The size correction (after Kumagai and Oba) uses a static permittivity of 11.9 to 12.5 by axis.", "A limit is the Fermi level at which the first of these native defects costs nothing, and says nothing of whether a dopant dissolves or is shallow.", "The remaining notes are on the crystal's structure and ground state.", "The gap in r²SCAN is typically 20 to 30% too narrow, by our tests."], "structure": {"cell": {"a": 5.962, "c": 11.097}, "sites": [["Mg", "4a", 0, 0, 0], ["Ge", "4b", 0, 0, 0.5], ["As", "8d", 0.2752, 0.25, 0.125]], "relaxed_in": "r²SCAN", "starting_structure": "a calculated one from the Materials Project"}, "values": {"host_band_gap_eV": 1.51, "p_type_limit_above_valence_band_eV": 0.15, "n_type_limit_below_conduction_band_eV": 0.1, "growth_for_these_limits": "the only one that competing phases leave"}, "ground_state": {"method": "r²SCAN", "program": "our DFT code", "energy_above_hull_meV_per_atom": 8, "magnetic_order": "none"}, "notes_on_the_results": {"notes": ["Aligned by the mean electrostatic potential, HSE06's valence-band top lies 0.18 eV below r²SCAN's, and its conduction-band bottom 0.11 eV above r²SCAN's, whose gap is 1.21 eV with the supercell's settings. The chemical potentials are bounded by the crystal's competing phases, calculated in our DFT code with r²SCAN at 0 K. Any lower form of its own formula is ignored. These energies put the crystal 8 meV per atom above its competing phases of other formulas, which is within the functional's error, so it is taken as level with them, which narrows the chemical potentials' range or fixes them.", "With r²SCAN, VASP also relaxed the defects that come within 0.2 eV of setting a limit in a larger supercell, of 96 atoms whose images lie 13.8 Å apart, and corrected them likewise. That changed their energies by −0.02 eV for Ge on Mg (2+), −0.03 eV for Mg on Ge (2−) and −0.01 eV for the Mg vacancy (2−). The results include those changes, while the structures and the other defects' energies are the first cell's. The first cell alone gave a p-type limit of 0.14 eV and an n-type limit of 0.09 eV. In our tests, doubling the cell once more moved such defects' pinning levels by 0.03 eV on average, either way, and by 0.16 at most.", "p-type limit: 0.15 eV, counted from the valence-band top into the gap. With the Fermi level there, Ge on Mg (2+) costs nothing. By HSE06's edges that is too near the edge to tell whether p-type doping is hindered. This is with chemical potentials, counted from the elements at 0 K, of −1.28 eV for Mg, −0.05 eV for Ge and −0.07 eV for As, in equilibrium with solid GeAs₂ from the Materials Project, solid GeAs from the Materials Project and solid Mg₃As₂ from the Materials Project.", "In that growth, with the Fermi level at the valence-band top, the formation energies, in the order in which the donors would pin it, are −0.29 eV for Ge on Mg (2+), 0.29 eV for As on Ge (+), 0.90 eV for As on Mg (3+), 0.61 eV for interstitial Mg (2+), 0.69 eV for As on Mg (2+, spin 1/2), 0.43 eV for Ge on Mg (+, spin 1/2), 1.92 eV for interstitial As (3+), 2.83 eV for interstitial Ge (4+), 2.14 eV for interstitial Ge (3+, spin 1/2), 2.17 eV for the As vacancy (3+), 1.55 eV for interstitial Ge (2+), 0.85 eV for As on Mg (+), 1.79 eV for interstitial As (2+, spin 1/2), 2.72 eV for Mg on As (3+), 3.76 eV for Mg on As (4+, spin 1/2), 5.00 eV for Mg on As (5+), 2.05 eV for the As vacancy (2+, spin 1/2), 2.41 eV for Mg on As (2+, spin 1/2), 1.69 eV for interstitial Mg (+, spin 1/2), 1.94 eV for the As vacancy (+), 1.98 eV for interstitial As (+), 2.21 eV for interstitial Ge (+, spin 1/2) and 2.40 eV for Mg on As (+). Where a defect costs more at a greater charge, by these energies it never takes that charge with the Fermi level in the gap. Ge on Mg (2+) has 4 As at 2.52 Å, where Mg had 4 As at 2.62 Å.", "n-type limit: 0.10 eV, counted from the conduction-band bottom into the gap. With the Fermi level there, Mg on Ge (2−) costs nothing. By HSE06's edges that is too near the edge to tell whether n-type doping is hindered. This is in the same growth.", "In that growth, with the Fermi level at the conduction-band bottom, the formation energies, in the order in which the acceptors would pin it, are −0.21 eV for Mg on Ge (2−), 0.06 eV for the Mg vacancy (2−), 1.88 eV for the Ge vacancy (4−), 0.59 eV for Ge on As (−), 1.77 eV for the Ge vacancy (3−, spin 1/2), 2.24 eV for the As vacancy (3−), 1.66 eV for the As vacancy (2−, spin 1/2), 0.96 eV for Mg on Ge (−, spin 1/2), 1.17 eV for the Mg vacancy (−, spin 1/2), 3.89 eV for interstitial As (3−), 3.95 eV for Mg on As (3−), 1.43 eV for the As vacancy (−), 1.55 eV for interstitial As (−), 3.46 eV for Mg on As (2−, spin 1/2), 3.57 eV for interstitial As (2−, spin 1/2) and 3.33 eV for Mg on As (−). Where a defect costs more at a greater charge, by these energies it never takes that charge with the Fermi level in the gap. For a lower form of interstitial As (3−) there is only a rough estimate from PBEsol, by which it would pin the Fermi level later. Mg on Ge (2−) has 4 As at 2.55 Å, where Ge had 4 As at 2.44 Å.", "A hole or an electron in a wide orbital that is made of a band's own states is taken to move with that band's edge from r²SCAN to HSE06. The formation energies above include that change, which is 0.37 eV for Mg on As (5+), 0.18 eV for Mg on As (4+, spin 1/2), 0.18 eV for the Mg vacancy (−, spin 1/2) and 0.18 eV for Mg on Ge (−, spin 1/2)."]}, "run_times": {"this_property": ["Our DFT code, r²SCAN single point (8 atoms, 75 k-points): 8 s on 4 vCPUs (AMD EPYC).", "Our DFT code, HSE06 single point with band energies (8 atoms, 75 k-points, bands at 5 k-points): 66 s on 16 vCPUs (AMD EPYC).", "Our DFT code, r²SCAN single point with band energies (8 atoms, 5×5×5 k-mesh, bands at 4 k-points): 11 s on 4 vCPUs (AMD EPYC).", "Our DFT code, r²SCAN DFPT Γ-point phonons, permittivity and Born charges with their ground state (8 atoms, 147 k-points, 8×8×8 k-mesh for the density and further k-points of its own for the field's response): 7.6 min on 4 vCPUs (Intel Xeon Platinum 8259CL).", "pydefect, finite-size charge corrections, 121 runs: 2 to 3 s each on 4 vCPUs, summing to 4.8 min.", "Its runs, timed or not, include those on the perfect crystal, and any on an element, but not those behind its hull of competing phases."]}}